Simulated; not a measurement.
{"formula": "Ta2Rh9Cu", "space_group": "P4/mmm", "property": "optical response and colour of a metal", "method": {"name": "r²SCAN", "program": "dft", "known_error": "In our tests on 21 metals, its reflectance near 633 nm missed the measured one by 4 percentage points in the median, but by 19 to 28 in copper, TiN and AuAl₂, and in an earlier test by 38 in VN."}, "notes": ["The spectrum is that of independent particles, without local fields or spin–orbit coupling. The free electrons' damping isn't calculated, but taken as 0.1 eV. The transitions between bands are smeared by 0.1 eV, and their lifetimes, which would smooth peaks and dips, are left out.", "A reflectance is a flat surface's at normal incidence, and the colour is that of its mirror reflection in daylight. They and ε are means over polarisations. The film is free-standing and has that mean ε, and the sunlight is AM1.5G. The sphere is far smaller than the wavelength, and a value for a range is a mean over photon energy. The dip is the lowest clear local minimum from 390 to 750 nm, and its place is only rough.", "The lowest plasmon is taken as the first energy at which ε₁ rises through zero with an ε₂ under 2, or under 5 if that zero is sharp. The strongest peak of energy loss can lie far higher. Over 8 eV ε₁ often grazes zero, so the plasmon can be many eV wide, and another zero could have counted. Its energy hasn't been tested against measurement."], "structure": {"cell": {"a": 3.842, "c": 11.456}, "sites": [["Ta", "2g", 0, 0, 0.3276], ["Rh", "1c", 0.5, 0.5, 0], ["Rh", "2e", 0, 0.5, 0.5], ["Rh", "2h", 0.5, 0.5, 0.3325], ["Rh", "4i", 0, 0.5, 0.1641], ["Cu", "1a", 0, 0, 0]], "relaxed_in": "r²SCAN", "starting_structure": "a calculated one from the Alexandria database"}, "values": {"unscreened_plasma_energy_of_free_electrons_eV": 4.88, "least_unscreened_plasma_energy_over_polarisations_eV": 4.08, "polarisation_of_plasmon_and_onset": "across c", "lowest_plasmon_eV": 10.04, "interband_onset_eV": null, "reflectance_percent": {"450 nm": 63, "550 nm": 61, "633 nm": 65, "650 nm": 65}, "permittivity_at_633_nm": {"ε1": -6.0, "ε2": 34}, "dip_in_reflectance": {"wavelength_nm": 520, "reflectance_percent": 59}, "interband_ε2": {"0.5 eV": 84, "0.75 eV": 72, "1 eV": 66, "1.25 eV": 53, "1.5 eV": 44, "2 eV": 33, "3 eV": 25, "5 eV": 8.1}, "plasmonic_quality_−ε1/ε2_at_633_nm": 0.18, "colour_CIELAB": {"L*": 83, "a*": 4, "b*": -1, "C*": 4}, "sunlight_absorbed_by_an_opaque_piece_percent": 32, "daylight_through_a_10_nm_film_percent": 14, "width_of_hyperbolic_range_eV": 0.0, "absorption_of_a_small_sphere_in_water_um2_per_um3": {"400 to 700 nm": 9.1, "700 to 1350 nm": 3.0}, "mean_interband_ε2_from_800_to_2500_nm": 62}, "ground_state": {"method": "r²SCAN", "program": "dft", "energy_above_hull_meV_per_atom": 27, "magnetic_order": "none"}, "notes_on_the_results": {"notes": ["The free electrons' plasma energy is 4.88 eV (5.2 across c and 4.1 along c). The plasmon is given for light polarised across c, where the crystal conducts best. That polarisation's ε₁ first rises through zero at 2.40 eV, but with an ε₂ of 26 that is too damped to count as a plasmon. The lowest zero that is sharp, or has little loss, is the plasmon at 10.04 eV.", "For light polarised across c, the ε₂ of the transitions between bands is already over 1 at 0.3 eV, the lowest energy that is looked at, so no onset is given. A clear window, in which it stays under 1 just above the plasmon, is looked for only where the plasmon lies under 5 eV.", "At 633 nm, depending on the polarisation, it reflects 64% across c and 67% along c, a contrast of 2 points by the unrounded values.", "The absorption of a small sphere of it in water has no strong, clear peak between 0.5 and 5 eV, but rises to 53 μm² per μm³ by 5 eV. The sphere's plasmon needs ε₁ near −3.5 and a small ε₂.", "From 0.63 eV to 0.89 eV, ε₁ is negative for one polarisation and positive for another, and that is the widest of several such stretches. But to count as hyperbolic it has to be larger in size than ε₂ in both, and no such range is 0.05 eV wide. Within that stretch it comes nearest at 0.74 eV, where ε is −27 + 71i across c and 11 + 90i along c."]}, "run_times": {"this_property": ["r²SCAN single point with independent-particle optics (12 atoms, 384 k-points, 192-point k-mesh for the optics, 210 bands, k·p interpolation between the k-points): 2.2 min on 4 vCPUs (Intel Xeon)."]}}